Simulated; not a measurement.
{"property": "binding energies and charge levels of a defect pair", "host": "zinc-blende GaAs", "formula": "GaAs", "space_group": "F-43m", "defect": "C on a site of As next to S on a site of As", "symbol": "C_As–S_As", "method": "The defects' values and the gaps are calculated by DFT, and not measured. The main ones are the hybrid HSE06's, with r²SCAN's beside them where those were obtained. The program is the DFT code, a plane-wave PAW code, at 420 eV, with one mean-value k-point in each supercell. In every functional the cell is held at r²SCAN's lattice, and the host's sites and the distances between them are r²SCAN's. At each charge r²SCAN relaxed many starts in the small cell (sites, bonds made or broken, spins and random moves), and the best of those in the main cell. HSE06 then relaxed the best few at the charges that might be stable, with further starts where a carrier might settle on one atom. In the main cell the lowest states' energies add r²SCAN's change from that k-point to a 2×2×2 mesh. Charged cells have Kumagai and Oba's correction (Phys. Rev. B 89, 195205), by our own code, with the static permittivity. Band edges are the perfect crystal's in the same functional, a hybrid's from a coarse mesh plus r²SCAN's change to a fine one, and they aren't shifted to the measured gap. As a check of the size, r²SCAN's lowest structures were relaxed again in the large cell. There is no spin–orbit coupling, dispersion term or vibrational energy. Each run's spin is collinear and fixed. Open shells with no net spin were tried only on dangling bonds in a covalent crystal, or where some moments had turned over by themselves. Holes on separate anions were mostly tried only with parallel spins, so their net spin is undecided.", "known_error": "Against 60 measured levels of pairs, most of them in Si and none a deep one in an oxide, this method's HSE06 missed by 0.09 eV on average and by at most 0.42, so close levels or spins may be in the wrong order, and 14 of the 60 came out metastable or at or beyond a band's edge. Against 18 measured binding energies HSE06 missed by 0.21 eV on average and by at most 0.74, nearly always binding too strongly. Other functionals' values weren't checked against measurements. Levels in wide-gap oxides and nitrides are probably less sure, since they move with the share of exact exchange. The large cell moved about 95% of r²SCAN's levels and bindings by 0.09 eV or less, though it tends to move a layered host's further. Searching 61 defects again, with three times the random moves, found a lower state in HSE06 for 5 of them, by 0.2 to 0.5 eV, and at 7 of 183 stable charges.", "definitions": "The two parts are nearest neighbours of their kinds of site, and an interstitial lies beside its partner or on an atom beside it. A binding energy is the separate parts' energy less the pair's, so it's positive where they attract. At a fixed charge the parts share it in the cheapest way that their counted states allow, which may leave a hole (h⁺) or an electron (e⁻) to the crystal. At a given Fermi level each has its own stable charge, and electrons come and go at that level. A neutral defect is the lowest of its neutral state and its charged ones with their carriers given to the crystal, at the band's edge or self-trapped. Each charge has the lowest sites, shape and spin that were found for it, so a level may join states on unlike sites. Levels are thermodynamic. Stable charges, structures and unlabelled values are HSE06's. A level at or just beyond an edge is of a localised state, and may lie inside the real gap, above all where HSE06's is too narrow. Another functional's values are for the same charges, from its own valence band, and may lie outside its own gap. They're left out where no such state was obtained in it, or its lowest isn't counted. A state isn't counted if a carrier has over 30% of its weight spread on the far half of the atoms, so shallow, hydrogen-like levels are missing, and such a donor or acceptor shows as charged across the gap. Nor is one in which the host breaks down at an extreme charge, by joining its anions with more holes than the parts bring or by further atoms leaving their sites, though most that have a milder charge's shape do count, as do most pairs with v_O at +2. Such states weren't searched in full. A state's energy is its cell's less the perfect cell's, with its electrons exchanged at the valence band's top and no reservoir for its atoms. Its nearest atoms are in Å from its middle. An atom's moment is the spin in its share of the cell, which can be a neighbour's dangling bond's. A small v is a vacancy.", "notes_with_values_in_HSE06_unless_they_name_another_method": [], "band_gap_eV": {"HSE06": 1.35, "r2SCAN": 0.96}, "binding_energies": {"at_fixed_charge": [{"reaction": "C_As(-1) + S_As(+1) → C_As–S_As(0)", "binding_eV": {"HSE06": 0.3, "r2SCAN": 0.29, "r2SCAN_in_the_large_cell": 0.28}}], "by_fermi_level_in_HSE06": [{"fermi_level": "the valence band's top", "reaction": "C_As(-1) + S_As(+1) → C_As–S_As(0)", "binding_eV": {"HSE06": 0.3}}, {"fermi_level": "mid-gap", "reaction": "C_As(-1) + S_As(+1) → C_As–S_As(0)", "binding_eV": {"HSE06": 0.3}}, {"fermi_level": "the conduction band's bottom", "reaction": "C_As(-1) + S_As(+1) → C_As–S_As(0)", "binding_eV": {"HSE06": 0.3}}], "between_neutral_defects_in_HSE06": {"binding_eV": {"HSE06": 1.65}, "with_their_carriers_in_the_crystal": ["C_As(-1)", "S_As(+1)"]}, "further_apart_in_r2SCAN": {"charge": 0, "about": "Some pairings beyond nearest neighbours, on the nearest pair's kinds of site, each relaxed once at its spin, with no search. A negative energy means that it's bound more strongly.", "pairings": [{"sites_apart_Å": 5.67, "energy_above_the_nearest_pair_eV": {"r2SCAN": 0.07}}]}}, "stable_charges_in_HSE06": [0], "charge_transition_levels": [], "parts_alone": {"C_As": {"stable_charges_in_HSE06": [-1], "charge_transition_levels": []}, "S_As": {"stable_charges_in_HSE06": [1], "charge_transition_levels": []}}, "states": [{"method": "HSE06, with r²SCAN's change to the finer mesh in its energy", "charge": 0, "stable_for_fermi_levels_eV": [0.0, 1.35], "net_spin_μB": 0, "structure": "One C lies on a 4-fold site of As, with 4 Ga at 2.02 to 2.06 Å. One S lies on a 4-fold site of As, with 4 Ga at 2.44 to 2.69 Å. Those two atoms are 3.96 Å apart.", "energy_eV": {"HSE06": 8563.037}, "of_which_Kumagai_Oba_correction_eV": 0, "nearest_atoms": ["C -1.40 1.40 0.00", "S 1.40 -1.40 0.00", "Ga -0.28 0.28 1.26", "Ga -2.59 0.22 -1.17", "Ga -0.22 2.59 -1.17", "Ga -2.59 2.59 1.19", "Ga 0.02 -2.83 -1.42", "Ga 2.83 -0.02 -1.42", "Ga 2.83 -2.83 1.40"]}], "search": {"charges_tried": [-2, -1, 0, 1, 2], "r2SCAN_relaxations_in_the_small_cell": 262, "r2SCAN_relaxations_in_the_main_cell": 12, "HSE06_relaxations": 1}, "host_crystal": {"lattice": "relaxed in r²SCAN", "primitive_cell_Å": ["2.8335 -2.8335 0.0000", "-2.8335 0.0000 -2.8333", "2.8335 2.8335 0.0000"], "atoms_Å": ["Ga 0.0000 0.0000 0.0000", "As 1.4167 -1.4167 -1.4167"], "static_permittivity_in_r2SCAN_xx_yy_zz": [13.6, 13.6, 13.6], "supercells": {"small": {"atoms": 64, "nearest_image_Å": 11.3}, "main": {"atoms": 216, "nearest_image_Å": 17.0, "matrix": [[3, 6, 3], [3, 0, 3], [3, 0, -3]], "k_point": [0.23, -0.23, -0.25]}, "large": {"atoms": 440, "nearest_image_Å": 23.7}}}, "run_times": ["search of many r²SCAN relaxations, four at a time, in the small cell, 9 runs (64 atoms): 1,050 to 2,656 s each on 16 vCPUs (AMD EPYC).", "r²SCAN relaxation, in the main cell: 72 s on 32 vCPUs (AMD EPYC).", "r²SCAN relaxation, in the main cell, 13 runs: 7 to 19 s each on one H100.", "HSE06 band edges, in the primitive cell (2 atoms): 15 s on 32 vCPUs (AMD EPYC).", "r²SCAN band edges, in the primitive cell, 2 runs (2 atoms): 6 to 25 s each on 32 vCPUs (AMD EPYC).", "HSE06 relaxation, in the main cell, 2 runs: 16 to 19 s each on one H100.", "r²SCAN single point, in the main cell on 2×2×2 k-points: 273 s on 32 vCPUs (AMD EPYC).", "r²SCAN single point, in the main cell on 2×2×2 k-points, 6 runs: 11 s each on one H100.", "r²SCAN single point, in the main cell: 6 s on one H100.", "r²SCAN relaxation, in the large cell, 2 runs: 14 to 19 s each on one H100."]}